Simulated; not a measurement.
{"formula": "CePdAl3", "space_group": "I4mm", "property": "Bader charges", "method": {"name": "r²SCAN, with Bader's analysis of the density", "program": "our DFT code", "known_error": "In our tests on over 100 crystals, our DFT code's and VASP's mean charges of an element differed by 0.01 e in the median, and by about 0.3 e at most, in perchlorates, where our DFT code's match a calculation with all the electrons."}, "notes": ["Sites are numbered by element in the order of the structure's list, and are given only where an element's atoms differ by 0.05 e or more.", "A Bader charge is not an oxidation state: in a salt it's usually smaller, and in an alloy it also counts how the atoms share the space.", "Our own script averages the atoms' charges, and gives any maximum of the density on a bond between two like atoms of a non-metal or metalloid to those atoms.", "Electrons between the atoms, as in an electride, count as an atom's unless the density has a maximum there.", "The remaining notes are on the crystal's structure and ground state.", "r²SCAN leaves the 4f electron of trivalent Ce at the Fermi level, which can make an insulator a metal. A partly filled 4f shell has several states in r²SCAN, and a calculation can end in one that is up to 0.1 eV per atom above the lowest.", "r²SCAN can give a metal moments that are too large, or that the real one lacks, and can choose the wrong order."], "caution": "The crystal's structure or ground state is in some doubt; see the notes after the results.", "values": {"mean_charges_e": {"Ce": 1.43, "Pd": -2.93, "Al": 0.5}, "charges_of_unlike_sites_e": {"Al1": -0.2, "Al2": 0.85}, "mean_basin_volumes_Å3": {"Ce": 22.0, "Pd": 31.9, "Al": 15.2}}, "structure": {"cell": {"a": 4.311, "c": 10.708}, "sites": [["Ce", "2a", 0, 0, 0], ["Pd", "2a", 0, 0, 0.3574], ["Al", "2a", 0, 0, 0.5865], ["Al", "4b", 0, 0.5, 0.2415]], "relaxed_in": "r²SCAN", "starting_structure": "a calculated one from the Open Quantum Materials Database"}, "ground_state": {"method": "r²SCAN", "program": "our DFT code", "energy_above_hull_meV_per_atom": 0, "magnetic_order": "antiferromagnetic", "kind_of_order_is_decided_in_this_method": false}, "notes_on_the_results": {"notes": ["The remaining notes are on the crystal's structure and ground state.", "The magnetic order is undecided, since the lowest states are too close to rank with confidence."]}, "run_times": {"this_property": ["Our DFT code, r²SCAN single point with Bader charges (10 atoms, 480 k-points, spin-polarised): 1.7 min on 16 vCPUs (AMD EPYC)."]}}